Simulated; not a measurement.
{"formula": "Tl2Sn3I8", "space_group": "C2/m", "property": "relaxed structure and formation energy", "method": {"name": "r²SCAN+rVV10", "program": "our DFT code"}, "notes": ["A learned potential took the relaxation's first steps, and DFT finished it. No distortion of lower symmetry was looked for, except any that an order of spins or orbitals brings, so the crystal may be unstable against one.", "The values with spin–orbit coupling rest on a further run, with no atom moved. All the others leave it out. In our tests on six compounds, our DFT code and VASP differed by 0.01 eV per atom on average in the coupling's effect on the formation energy.", "The hull is built from a list of measured and predicted phases of these elements, in the same method. Most of those were relaxed by a learned potential and then loosely by DFT, which in a few left the potential's cell as it was.", "Without spin–orbit coupling, which lowers free atoms of Tl, Pb, Bi and Po, the cohesive energy is too high.", "A label such as Sn1 counts that element's sites, in the structure's order.", "The formation energy is relative to hcp Tl, grey Sn and solid I₂.", "Our list of phases has no other structure of this formula, so none was compared.", "Without spin–orbit coupling, the gap in r²SCAN+rVV10 of a halide of Tl or Pb is typically about 10% too narrow.", "With spin–orbit coupling a gap in r²SCAN+rVV10 is usually too narrow, so it needn't be nearer the real one than the gap without."], "structure": {"cell": {"a": 16.969, "b": 8.901, "c": 7.901, "beta": 107.09}, "sites": [["Tl", "4i", 0.2499, 0, 0.8277], ["Sn", "2a", 0, 0, 0], ["Sn", "4h", 0, 0.2559, 0.5], ["I", "4i", 0.1201, 0, 0.3926], ["I", "4i", 0.3861, 0, 0.5703], ["I", "8j", 0.1098, 0.2537, 0.9019]], "relaxed_in": "r²SCAN+rVV10", "before_relaxation": {"source": "a calculated one from the Alexandria database", "space_group": "C2/m", "cell": {"a": 17.294, "b": 9.258, "c": 8.064, "beta": 108.09}, "sites": [["Tl", "4i", 0.257, 0, 0.8331], ["Sn", "2a", 0, 0, 0], ["Sn", "4h", 0, 0.259, 0.5], ["I", "4i", 0.1126, 0, 0.4006], ["I", "4i", 0.3852, 0, 0.5602], ["I", "8j", 0.111, 0.2418, 0.9019]]}}, "values": {"formation_energy_eV_per_atom": -0.551, "energy_above_hull_meV_per_atom": 42, "cohesive_energy_eV_per_atom": 2.61, "band_gap_eV": 2.19, "gap_is_direct": false, "least_direct_gap_eV": 2.31, "density_g_per_cm3": 5.18, "volume_Å3_per_atom": 43.87, "magnetic_order": "none", "formation_energy_with_spin_orbit_eV_per_atom": -0.511, "band_gap_with_spin_orbit_eV": 2.03, "least_direct_gap_with_spin_orbit_eV": 2.14, "dimensions_of_bonding": 3, "is_polar": false, "nearest_neighbours_Å": {"Sn–I": 3.07, "Tl–I": 3.45}, "neighbours": {"Tl": "6 I at 3.45 to 3.50 Å [TlI₆ trigonal prism]", "Sn1": "6 I at 3.17 Å [SnI₆ octahedron]", "Sn2": "6 I (2 at 3.07, 2 at 3.17 and 2 at 3.33 Å) [SnI₆ octahedron]", "I1": "3 Sn (1 at 3.17 and 2 at 3.33 Å) and 1 Tl at 3.49 Å", "I2": "2 Sn at 3.07 Å (90° apart) and 1 Tl at 3.50 Å", "I3": "2 Sn at 3.17 Å and 2 Tl at 3.45 and 3.47 Å"}, "lowest_mixture_of_other_formulas": [{"formula": "TlSnI3", "space_group": "Cmcm", "share_of_atoms": 0.769, "formation_energy_eV_per_atom": -0.613, "structure_is_from": "the Materials Project"}, {"formula": "SnI2", "space_group": "P3m1", "share_of_atoms": 0.231, "formation_energy_eV_per_atom": -0.523, "structure_is_by_analogy": true}], "energy_above_that_mixture_meV_per_atom": 42}, "notes_on_the_results": {"notes": ["Through its 6 I, Tl shares edges with 2 Tl and 3 Sn, and corners with 7 Sn. Through its 6 I, Sn1 shares edges with 2 Tl and 4 Sn, and corners with 6 Tl. Through its 6 I, Sn2 shares edges with 2 Tl and 4 Sn, and corners with 4 Tl.", "No moments survive from a start with parallel spins.", "The band gap is indirect, from Γ to the zone-boundary point k = (1, 0, 0). The least direct gap lies at Γ. Here k is in the reciprocal axes of the conventional cell."], "on_the_method": {"known_error": "On compounds with a large volume per atom in our tests, it missed measured formation enthalpies by 0.06 eV per atom and volumes by 1.7% on average. Its competing phases and elements may have used any of our builds. Put on one zero, their energies agreed within 0.13 meV per atom in nine of ten, but about one magnetic run in fifty ended in another state."}}, "run_times": {"relaxation_and_ground_state": ["The learned potential PET-MAD, first guess at the structure, which DFT may not use (13 atoms): 11 s on 4 vCPUs (Intel Xeon).", "Our DFT code, r²SCAN+rVV10 single point (13 atoms, 24 k-points, spin-polarised): 14 s on 16 vCPUs (Intel Xeon).", "Our DFT code, r²SCAN+rVV10 single point (13 atoms, 15 k-points): 14 s on 4 vCPUs (Intel Xeon).", "Our DFT code, r²SCAN+rVV10 relaxation, 2 runs (13 atoms): 7 s (75 k-points, 2 steps) and 22 s (24 k-points, 9 steps) on 16 vCPUs.", "Our DFT code, r²SCAN+rVV10 single point with band energies, 2 runs (13 atoms, 24 k-points): 14 s (bands at 21 k-points) and 17 s (bands at 60 k-points) on 16 vCPUs (Intel Xeon).", "Our DFT code, r²SCAN+rVV10+SOC single point with band energies, 2 runs (13 atoms, 15 k-points): 17 s (bands at 11 k-points) and 31 s (with a search for the band edges over many further k-points) on 16 vCPUs (Intel Xeon).", "Together these used 34 vCPU-minutes."]}}